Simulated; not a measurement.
{"formula": "RbUSbO6", "space_group": "Imma", "property": "band gap", "method": {"name": "HSE06, without phonons or spin–orbit coupling, but for the values that name the coupling", "program": "dft", "known_error": "In our three tests on gaps that end in an empty f level, HSE06 without spin–orbit coupling lay 0 to 1.1 eV above the measured optical gap."}, "notes": ["The change that spin–orbit coupling makes to the gap is from HSE06 made self-consistent with it.", "Coordinates of k are in the reciprocal axes of the conventional cell."], "values": {"band_gap_eV": 3.33, "gap_type": "direct", "valence_top_at": "zone-boundary point k = (0, 0, 1)", "conduction_bottom_at": "zone-boundary point k = (0, 0, 1)", "least_direct_gap_eV": 3.33, "band_gap_with_spin_orbit_eV": 3.22, "least_direct_gap_with_spin_orbit_eV": 3.22}, "structure": {"cell": {"a": 7.314, "b": 7.882, "c": 10.749}, "sites": [["Rb", "4e", 0, 0.25, 0.5946], ["U", "4a", 0, 0, 0], ["Sb", "4c", 0.25, 0.25, 0.25], ["O", "4e", 0, 0.25, 0.3149], ["O", "4e", 0, 0.25, 0.9299], ["O", "16j", 0.1982, 0.0705, 0.1248]], "relaxed_in": "r²SCAN", "starting_structure": "a calculated one from the Alexandria database"}, "ground_state": {"method": "r²SCAN", "program": "dft", "energy_above_hull_meV_per_atom": 0, "band_gap_eV": 1.92, "band_gap_with_spin_orbit_eV": 1.69, "magnetic_order": "none"}, "run_times": {"this_property": ["HSE06 single point with band energies (18 atoms, 45 k-points, bands at 6 k-points): 3.6 min on 16 vCPUs (Intel Xeon).", "HSE06 single point (18 atoms, 16 k-points): 35 s on 16 vCPUs (Intel Xeon).", "HSE06+SOC single point (18 atoms, 16 k-points): 4.4 min on 16 vCPUs (Intel Xeon).", "Together these used 2.3 vCPU-hours."]}}